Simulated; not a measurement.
{"formula": "LaP", "space_group": "Fm-3m", "property": "orbital make-up of the electronic states", "method": {"name": "r²SCAN+rVV10, with Löwdin's projections of the states", "program": "our DFT code", "known_error": "In our tests on 61 crystals, our DFT code and VASP agreed within 0.05 eV on a centre and 1 point on a share nine times in ten, but another choice of orbitals often changes a share by 10 to 60% of itself, and typically moves a centre by 0.1 eV, or by 0.3 for an early metal's d and 0.7 for a metal's p."}, "notes": ["Our DFT code projects the states on free atoms' orbitals, made orthogonal by Löwdin's method, and our own script averages over energy, so counts and shares are approximate.", "A shell's centre is the mean energy of the middle 80% of its filled states, over all its element's atoms, and its marks are the means around their 10% and 90% points. Its count includes its share of the bonds, so a formally empty shell has one too.", "Energies are from the Fermi level, and states are counted down to −12 eV, or −17 for La 5d and P 3p. A shell may have gaps between its marks, so its centre is a mean and needn't be a level. Weight in a distant band can pull a mark far out, and the centre too.", "Densities of states are of both spins, and are converged to about 5%, except beside narrow peaks and in dips. Those at the Fermi level are averaged over about 0.1 eV, so beside a steep edge they take in its tail.", "The rest of the states lies in shells that aren't named, such as most elements' outer s, or in no orbital, as between the atoms. Most metals' empty p shells aren't projected on, so their neighbours' counts and shares take in part of that weight.", "The d shell of La is wide enough to take in part of the neighbours' states, so its weight in the filled states and at the Fermi level can be too high.", "The f shell of La is empty in the free atom, so its count is mixed in from other states, and its weight in the filled states and at the Fermi level depends much on the projection."], "caution": "The crystal's structure or ground state is in some doubt; see the notes after the results.", "structure": {"cell": {"a": 6.05}, "sites": [["La", "4a", 0, 0, 0], ["P", "4b", 0.5, 0.5, 0.5]], "relaxed_in": "r²SCAN+rVV10", "starting_structure": "a measured one from the Crystallography Open Database"}, "values": {"filled_shells": {"La 5d": {"electrons_per_atom": 1.9, "centre_eV": null, "lower_mark_eV": null, "upper_mark_eV": -0.9}, "La 4f": {"electrons_per_atom": 0.2, "centre_eV": -1.13, "lower_mark_eV": -4.4, "upper_mark_eV": -0.4}, "P 3p": {"electrons_per_atom": 4.0, "centre_eV": -1.49, "lower_mark_eV": -3.2, "upper_mark_eV": -0.7}}, "states_at_the_fermi_level_per_eV_per_atom": 0.016, "mean_states_per_eV_per_atom_in_ranges_from_the_fermi_level": {"−1.5 to 0 eV": 1.11, "−0.3 to 0 eV": 0.067, "0 to 0.3 eV": 0.025, "0 to 1.5 eV": 0.18}, "shares_at_the_fermi_level_percent": {"P 3p": 58, "La 5d": 28, "La 4f": 13, "the rest": 2}, "states_at_the_fermi_level_per_eV_per_atom_of_its_element": {"La 5d": 0.009, "La 4f": 0.004, "P 3p": 0.018}}, "ground_state": {"method": "r²SCAN+rVV10", "program": "our DFT code", "energy_above_hull_meV_per_atom": 0, "magnetic_order": "none"}, "notes_on_the_results": {"notes": ["Part of La 5d lies far down, among the s bands, which pull its lower mark down to −8.6 eV, and can pull its centre too, which comes out at −2.27 eV, so neither is given as a value.", "Within 1.5 eV of the Fermi level the density of states, per eV and atom and averaged over about 0.1 eV, is highest (2.57) at −1.20 eV. It stays above half of that from −1.78 to −0.93 eV. Within 1.5 eV of the Fermi level it is lowest (0.008) at +0.05 eV.", "The remaining notes are on the crystal's structure and ground state.", "The ground state's bands, in r²SCAN+rVV10, touch or overlap only slightly, and that functional can close a real gap."]}, "run_times": {"this_property": ["Our DFT code, r²SCAN+rVV10 single point with density of states (2 atoms, 10×10×10 k-mesh, 19×19×19 k-mesh for the density of states): 3 s on 4 vCPUs (AMD EPYC)."]}}